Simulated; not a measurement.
{"formula": "Ru3Sn7", "space_group": "Im-3m", "property": "relaxed structure and ground state", "method": {"name": "revPBE+D3", "program": "dft", "in_general": "The crystal is relaxed with density functional theory in a plane-wave PAW code, using revPBE+D3, with spin. That is revPBE, a GGA functional, with the D3(BJ) correction for dispersion forces. DFT starts from a learned potential's guess (PET-MAD or PET-OMat) where that lies near the starting structure, and from the starting structure too where the guess goes far. A few collinear magnetic orders are tried wherever a moment survives, and the relaxation keeps the starting symmetry unless such an order lowers it. All this is at 0 K, for perfectly ordered crystals, without zero-point energy, spin–orbit coupling or a Hubbard U."}, "structure": {"cell": {"a": 9.324}, "sites": [["Ru", "12e", 0.3449, 0, 0], ["Sn", "12d", 0.25, 0, 0.5], ["Sn", "16f", 0.1615, 0.1615, 0.1615]], "relaxed_in": "revPBE+D3", "starting_structure": "a measured one from the Crystallography Open Database", "before_relaxation": {"space_group": "Im-3m", "cell": {"a": 9.353}, "sites": [["Ru", "12e", 0.3451, 0, 0], ["Sn", "12d", 0.25, 0, 0.5], ["Sn", "16f", 0.1611, 0.1611, 0.1611]]}}, "values": {"volume_Å3_per_atom": 20.27, "density_g_per_cm3": 9.29, "formation_energy_eV_per_atom": -0.238, "band_gap_eV": 0.0, "magnetic_order": "none"}, "measured": ["Measured at an unlisted temperature: a = 9.353 Å (Eriksson and Lanner, Acta Crystallographica E, 2001; COD 2200583). The relaxed volume is 0.9% smaller. In the measured cell, the relaxed fractional coordinates put every atom within 0.01 Å of its measured place."], "notes_on_the_results": {"notes": ["Relaxed Ru₃Sn₇: space group Im-3m, 20 atoms in the primitive cell, 20.27 Å³ per atom, 9.29 g/cm³", "Neighbours: Ru has 8 Sn (4 at 2.73 and 4 at 2.74 Å) and 1 Ru at 2.89 Å. Sn1 has 4 Ru at 2.74 Å and 4 Sn at 3.30 Å. Sn2 has 3 Ru at 2.73 Å and 4 Sn (1 at 2.86 and 3 at 3.01 Å).", "Formation energy: −0.238 eV per atom, from hcp Ru (space group P6_3/mmc) and white Sn (space group I4_1/amd; revPBE+D3 puts this form 96 meV per atom lower than grey Sn).", "Magnetism: no moments. No lower state came from starting with parallel spins.", "Band gap (revPBE+D3): none, so it is a metal. The density of states at the Fermi level, averaged over about 0.1 eV, is 0.42 per eV per atom."]}, "run_times": {"this_calculation": ["revPBE+D3 single point, 5 runs (20 atoms): from 12 s (5×5×5 k-mesh, light settings) to 24 s (6×6×6 k-mesh) on 4 vCPUs (Intel Xeon), summing to 93 s.", "revPBE+D3 relaxation (20 atoms, 4×4×4 k-mesh, 5 steps): 21 s on 4 vCPUs (Intel Xeon).", "revPBE+D3 relaxation (20 atoms, 5×5×5 k-mesh, 4 steps): 12 s on 16 vCPUs (AMD EPYC).", "revPBE+D3 single point with band energies (20 atoms, 5×5×5 k-mesh, bands at 29 k-points): 33 s on 4 vCPUs (Intel Xeon).", "s-dftd3, D3 dispersion energies at several volumes (20 atoms): 1 s on 4 vCPUs (Intel Xeon).", "Together these used 13 vCPU-minutes."]}}